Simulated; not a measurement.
{"formula": "HfP2S6", "space_group": "R3", "property": "orbital make-up of the electronic states", "method": {"name": "r²SCAN+rVV10, with Löwdin's projections of the states", "program": "our DFT code", "known_error": "In our tests on 61 crystals, our DFT code and VASP agreed within 0.05 eV on a centre and 1 point on a share nine times in ten, but another choice of orbitals often changes a share by 10 to 60% of itself, and typically moves a centre by 0.1 eV, or by 0.3 for an early metal's d and 0.7 for a metal's p."}, "notes": ["Our DFT code projects the states on free atoms' orbitals, made orthogonal by Löwdin's method, and our own script averages over energy, so counts and shares are approximate.", "A shell's centre is the mean energy of the middle 80% of its filled states, over all its element's atoms, and its marks are the means around their 10% and 90% points. Its count includes its share of the bonds, so a formally empty shell has one too.", "Energies are from the valence-band top, and states are counted down to −17 eV. A shell may have gaps between its marks, so its centre is a mean and needn't be a level. Weight in a distant band can pull a mark far out, and the centre too.", "The shares of the highest filled and the lowest empty state are means over any states that are degenerate with them. Those within 0.3 eV can differ, since a flatter band nearby can outweigh that state.", "The rest of the states lies in shells that aren't named, such as most elements' outer s, or in no orbital, as between the atoms. Most metals' empty p shells aren't projected on, so their neighbours' counts and shares take in part of that weight.", "These states are calculated without spin–orbit coupling, which would split Hf 5d.", "The remaining notes are on the crystal's structure and ground state.", "The gap in r²SCAN+rVV10 is typically 20 to 30% too narrow, by our tests."], "structure": {"cell": {"a": 6.117, "c": 19.374}, "sites": [["Hf", "3a", 0, 0, 0], ["P", "3a", 0, 0, 0.2765], ["P", "3a", 0, 0, 0.3893], ["S", "9b", -0.001, 0.3611, 0.751], ["S", "9b", 0.0008, 0.636, 0.5816]], "relaxed_in": "r²SCAN+rVV10", "starting_structure": "a calculated one from the Alexandria database"}, "values": {"filled_shells": {"Hf 5d": {"electrons_per_atom": 2.6, "centre_eV": null, "lower_mark_eV": null, "upper_mark_eV": -0.9}, "P 3p": {"electrons_per_atom": 2.9, "centre_eV": null, "lower_mark_eV": null, "upper_mark_eV": -2.7}, "S 3p": {"electrons_per_atom": 4.5, "centre_eV": -2.28, "lower_mark_eV": -5.8, "upper_mark_eV": -0.6}}, "shares_within_0.3_eV_of_the_valence_band_top_percent": {"S 3p": 92, "P 3p": 3, "Hf 5d": 2, "the rest": 4}, "shares_within_0.3_eV_of_the_conduction_band_bottom_percent": {"Hf 5d": 51, "S 3p": 26, "P 3p": 10, "the rest": 13}, "shares_of_the_highest_filled_state_percent": {"S 3p": 93, "P 3p": 2, "Hf 5d": 1, "the rest": 4}, "shares_of_the_lowest_empty_state_percent": {"Hf 5d": 50, "S 3p": 26, "P 3p": 11, "the rest": 14}}, "ground_state": {"method": "r²SCAN+rVV10", "program": "our DFT code", "energy_above_hull_meV_per_atom": 0, "magnetic_order": "none"}, "notes_on_the_results": {"notes": ["Part of Hf 5d lies far down, among the s bands, which pull its lower mark down to −10.8 eV, and can pull its centre too, which comes out at −3.27 eV, so neither is given as a value.", "Part of P 3p lies far down, among the s bands, which pull its lower mark down to −13.0 eV, and can pull its centre too, which comes out at −7.13 eV, so neither is given as a value."]}, "run_times": {"this_property": ["Our DFT code, r²SCAN+rVV10 single point with density of states (9 atoms, 5×5×5 k-mesh, 11×11×11 k-mesh for the density of states): 28 s on 16 vCPUs (AMD EPYC)."]}}